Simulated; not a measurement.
{"formula": "Ba4Ni3CoS8", "space_group": "Amm2", "property": "relaxed structure and formation energy", "method": {"name": "r²SCAN", "program": "dft", "known_error": "On magnetic metals in our tests, it missed measured formation enthalpies by 0.08 eV per atom and volumes by 2% on average. Its competing phases and elements may have used any of our builds. Put on one zero, their energies agreed within 0.13 meV per atom in nine of ten, but about one magnetic run in fifty ended in another state."}, "notes": ["A learned potential took the relaxation's first steps, and DFT finished it. No distortion of lower symmetry was looked for, except any that an order of spins or orbitals brings, so the crystal may be unstable against one.", "The hull is built from a list of measured and predicted phases of these elements, in the same method. Most of those were relaxed by a learned potential and then loosely by DFT, which in a few left the potential's cell as it was.", "In our tests the cohesive energies of 22 transition metals missed by 0.4 eV per atom on average, and a compound carries its elements' errors in proportion.", "The states at the Fermi level are averaged over about 0.1 eV.", "A label such as Ba1 counts that element's sites, in the structure's order.", "Our list of phases has no other structure of this formula, so none was compared.", "The relaxed crystal is itself among the listed phases, one from the Materials Project.", "Without a U, r²SCAN can turn an insulating sulfide or selenide with moments into a metal, as r²SCAN did GaV₄S₈ in our tests, though most such metals had no gap in HSE06 either.", "r²SCAN can give a metal moments that are too large, or that the real one lacks, and can choose the wrong order."], "caution": "Some of these results are doubtful; see the notes after them.", "values": {"formation_energy_eV_per_atom": -1.431, "energy_above_hull_meV_per_atom": 29, "cohesive_energy_eV_per_atom": 4.59, "band_gap_eV": 0.0, "states_at_fermi_level_per_eV_per_atom": 0.31, "unenhanced_sommerfeld_coefficient_mJ_per_K2_per_mol_of_atoms": 0.73, "density_g_per_cm3": 4.78, "volume_Å3_per_atom": 22.59, "magnetic_order": "antiferromagnetic", "kind_of_order_is_decided_in_this_method": true, "net_moment_μB_per_formula_unit": 0.0, "dimensions_of_bonding": 3, "is_polar": true, "nearest_neighbours_Å": {"Co–S": 2.27, "Ni–S": 2.3, "Ba–S": 3.13}, "neighbours": {"Ba1": "9 S at 3.15 to 3.51 Å and 1 Co at 3.49 Å", "Ba2 and Ba3": "9 S at 3.13 to 3.55 Å and 1 Ni at 3.41 to 3.46 Å", "Ni1 and Ni2": "5 S at 2.30 to 2.38 Å [NiS₅ square pyramid]", "Co": "5 S (1 at 2.27, 2 at 2.38 and 2 at 2.40 Å) [CoS₅ square pyramid]", "S1 and S6": "1 Ni at 2.30 to 2.31 Å and 5 Ba at 3.13 to 3.21 Å", "S2": "1 Co at 2.27 Å and 5 Ba (1 at 3.16 and 4 at 3.23 Å)", "S3": "4 Ni at 2.37 Å and 4 Ba at 3.50 Å", "S4": "2 Ni at 2.37 Å, 2 Co at 2.40 Å and 4 Ba (2 at 3.51 and 2 at 3.55 Å)", "S5": "3 Ni (2 at 2.37 and 1 at 2.38 Å), 1 Co at 2.38 Å and 4 Ba (1 at 3.49, 1 at 3.50 and 2 at 3.54 Å)"}, "shortest_distances_of_other_pairs_Å": {"Ni–Ni": 3.51, "Ni–Co": 3.54}, "lowest_mixture_of_other_formulas": [{"formula": "BaS", "space_group": "Fm-3m", "share_of_atoms": 0.5, "formation_energy_eV_per_atom": -2.428, "structure_is_from": "the Materials Project"}, {"formula": "Ni3Co3S8", "space_group": "R-3m", "share_of_atoms": 0.292, "formation_energy_eV_per_atom": -0.536, "structure_is_from": "Alexandria"}, {"formula": "Ni3S2", "space_group": "R32", "share_of_atoms": 0.208, "formation_energy_eV_per_atom": -0.432, "structure_is_from": "the Materials Project"}], "energy_above_that_mixture_meV_per_atom": 29}, "structure": {"cell": {"a": 4.514, "b": 9.005, "c": 17.783}, "sites": [["Ba", "2a", 0, 0, 0], ["Ba", "2a", 0, 0, 0.4985], ["Ba", "4e", 0.5, 0.247, 0.1957], ["Ni", "2a", 0, 0, 0.3066], ["Ni", "4e", 0.5, 0.2508, 0.89], ["Co", "2a", 0, 0, 0.8038], ["S", "2a", 0, 0, 0.1769], ["S", "2a", 0, 0, 0.6762], ["S", "2b", 0.5, 0, 0.3479], ["S", "2b", 0.5, 0, 0.8489], ["S", "4d", 0, 0.2492, 0.8488], ["S", "4e", 0.5, 0.2497, 0.5195]], "relaxed_in": "r²SCAN", "before_relaxation": {"source": "a calculated one from the Alexandria database", "space_group": "Amm2", "cell": {"a": 4.445, "b": 8.782, "c": 17.97}, "sites": [["Ba", "2a", 0, 0, 0], ["Ba", "2a", 0, 0, 0.4979], ["Ba", "4e", 0.5, 0.2479, 0.1975], ["Ni", "2a", 0, 0, 0.3048], ["Ni", "4e", 0.5, 0.2483, 0.891], ["Co", "2a", 0, 0, 0.8048], ["S", "2a", 0, 0, 0.1769], ["S", "2a", 0, 0, 0.6789], ["S", "2b", 0.5, 0, 0.3467], ["S", "2b", 0.5, 0, 0.8455], ["S", "4d", 0, 0.2436, 0.8496], ["S", "4e", 0.5, 0.2495, 0.5198]]}}, "notes_on_the_results": {"notes": ["Through its 9 S, Ba1 shares faces with 4 Ba, 4 Ni and 1 Co, edges with 8 Ba, and corners with 4 Ba, 3 Ni and 2 Co. Through its 9 S, Ba2 shares faces with 4 Ba and 5 Ni, edges with 8 Ba, and corners with 4 Ba, 2 Ni and 3 Co. Through its 9 S, Ba3 shares faces with 4 Ba, 3 Ni and 2 Co, edges with 8 Ba, and corners with 4 Ba and 5 Ni. Through its 5 S, Ni1 shares faces with 5 Ba, edges with 4 Ni, and corners with 5 Ba, 2 Ni (Ni–S–Ni 144°) and 2 Co. Through its 5 S, Ni2 shares faces with 5 Ba, edges with 2 Ni and 2 Co, and corners with 5 Ba and 4 Ni (Ni–S–Ni 143 to 144°). Through its 5 S, Co shares faces with 5 Ba, edges with 4 Ni, and corners with 5 Ba, 2 Ni and 2 Co (Co–S–Co 141°).", "The formation energy is relative to bcc Ba, ferromagnetic fcc Ni, ferromagnetic fcc Co (lower in r²SCAN than its usual form) and orthorhombic S₈.", "In its magnetic order, a distortion strains the crystal by up to 0.3% and shifts atoms by up to 0.02 Å, which is averaged out in the structure that is given."]}, "run_times": {"relaxation_and_ground_state": ["The learned potential PET-OMat, first guess at the structure, which DFT may not use (16 atoms): 9 s on 4 vCPUs (Intel Xeon).", "r²SCAN single point, 2 runs (16 atoms): 32 s (144 k-points, light settings) and 38 s (32 k-points, spin-polarised) on 4 vCPUs.", "r²SCAN single point, 21 runs (spin-polarised): from 15 s (16 atoms, 144 k-points, light settings) to 8.7 min (32 atoms, 192 k-points) on 16 vCPUs (AMD EPYC), summing to 32 min.", "r²SCAN relaxation (16 atoms, 144 k-points, spin-polarised, 11 steps): 8.9 min on 16 vCPUs (AMD EPYC).", "r²SCAN single point, 4 runs (spin-polarised, light settings): from 42 s (16 atoms, 144 k-points) to 83 s (32 atoms, 72 k-points) on 16 vCPUs (AMD EPYC), summing to 4.3 min.", "r²SCAN relaxation, 5 runs (spin-polarised): from 85 s (16 atoms, 256 k-points, 6 steps) to 5.9 min (32 atoms, 192 k-points, 5 steps) on 16 vCPUs (AMD EPYC), summing to 16 min.", "r²SCAN single point with band energies (32 atoms, 192 k-points, bands at 94 k-points, spin-polarised): 11 min on 16 vCPUs (AMD EPYC).", "Together these used 19 vCPU-hours."]}}